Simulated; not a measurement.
{"material": "amorphous Hf₀.₅Mg₀.₅O₀.₉₁N₀.₃₉ on 4H-SiC", "family": "amorphous insulators on GaN and silicon carbide", "design": {"channel": "4H-SiC", "host": "Hf", "guest": "Mg", "share": 0.5, "nitrogen": 0.3}, "what": "one periodic stack of amorphous Hf₀.₅Mg₀.₅O₀.₉₁N₀.₃₉ and 4H-SiC(0001), with two interfaces", "formula": "Hf24Mg24C120H24N22O51Si120", "method": "Quenched from the melt with the learned potential PET-MAD, and partly relaxed in r²SCAN with the channel's inner planes held. The barriers use this stack's line-up, HSE06 edges for the channel, and dielectric-dependent PBE0 edges for the vibrating glass. The channel is two mirrored halves, whose backs are capped with hydrogen and face each other across a gap.", "check_against_measurements": {"summary": "Barriers for holes were compared with 18 photoemission values from three groups, mostly of simple oxides on GaN. A change of insulator within one group's values was 0.63 eV off, against 1.03 eV for predicting no change, but among the metal oxides alone it was hardly better than predicting no change. Barriers for electrons failed the same check (1.6 eV off, no better than no change), and oxynitrides, the interface's own dipole and the other properties are unchecked.", "properties": {"barrier for holes": {"bar": "missed, with an error in a change of 0.63 eV, where 0.5 was allowed and predicting no change gives 1.03", "least_change_taken_as_resolved": "0.65 eV"}}, "failed": {"barrier for electrons": "an error in a change of 1.63 eV, against a bar of 0.50 and 1.60 for predicting no change"}}, "known_limit": "Against 12 measured cases on GaN and SiC, ten of this method's conduction edges were within about 0.8 eV, as often high as low. MgO's was about 3 eV too low, and that of an oxide of Al and Ti 1.5 eV too high. So a change in the barrier for electrons between insulators was no better than predicting none.", "caveats": ["By our own rule, a cell is partly crystallised if its cations' strongest Bragg peak is over half a perfect crystal's. Glassy ones have 0.15 to 0.4 of it, and some lie between.", "The hybrid's gaps of these glasses can miss those of real films by about 2 eV either way. Silica's is 9.9 eV against a measured 8.9 (Afanas'ev and Stesmans, 2000), and MgO's barriers on GaN are 2.3 eV for holes and 0.1 for electrons, against a measured 1.2 and 2.8 (Supardan and colleagues, 2019)."], "why_null": "On GaN, this method put the conduction edge about 3 eV too low for MgO, and 1.5 eV too high for an oxide of Al and Ti, so it gives no barrier for electrons for insulators like those.", "against_photoemission": "This very pair wasn't compared. In the check's Al₂Hf₂O₇ on 4H-SiC, the insulator's conduction edge over the channel's valence edge is 0.24 eV below one group's measured value, and the barrier for holes is 1.01 eV above one group's measured value. In the check's HfO₂ on 4H-SiC, the insulator's conduction edge over the channel's valence edge is 0.23 eV above one group's measured value, and the barrier for holes is 0.57 eV above one group's measured value. Nitrogen moves the valence edge, and this design may miss by another amount.", "quench_ps": 13.8, "partly_crystallised": false, "strongest_bragg_peak_of_the_cations": 0.245, "barriers_ev": {"electrons": null, "holes": 0.735}, "r2scan_gap_at_one_k_point_ev": 0.166, "largest_force_left_ev_angstrom": 0.115, "structure_from_learned_potential": {"lattice_angstrom": [[9.228, 5.328, 0.0], [-9.228, 5.328, 0.0], [0.0, 0.0, 46.286]], "sites_fractional": [["Si", 0.0054, 0.5008, 0.5928], ["Si", 0.1705, 0.8362, 0.5925], ["Si", 0.0048, 0.0008, 0.5913], ["Si", 0.1697, 0.3359, 0.5932], ["Si", 0.3345, 0.6687, 0.5922], ["Si", 0.3393, 0.1704, 0.594], ["Si", 0.5023, 0.5001, 0.5932], ["Si", 0.6658, 0.8315, 0.5901], ["Si", 0.5047, 0.0027, 0.5938], ["Si", 0.6687, 0.3341, 0.5922], ["Si", 0.8376, 0.6698, 0.592], ["Si", 0.8381, 0.1721, 0.5924], ["C", 0.1678, 0.669, 0.5791], ["C", 0.3366, 0.0023, 0.5797], ["C", 0.1713, 0.1687, 0.5798], ["C", 0.3354, 0.5016, 0.5789], ["C", 0.5012, 0.8354, 0.5784], ["C", 0.5028, 0.3338, 0.5789], ["C", 0.67, 0.667, 0.5784], ["C", 0.8366, 0.0021, 0.5792], ["C", 0.6699, 0.1685, 0.5789], ["C", 0.8368, 0.5013, 0.5796], ["C", 0.0042, 0.8352, 0.5784], ["C", 0.0036, 0.3357, 0.5785], ["Si", 0.1667, 0.667, 0.5379], ["Si", 0.334, 0.0006, 0.5383], ["Si", 0.168, 0.1673, 0.5382], ["Si", 0.3335, 0.5001, 0.5381], ["Si", 0.4998, 0.8337, 0.5377], ["Si", 0.5001, 0.333, 0.538], ["Si", 0.6669, 0.6662, 0.5376], ["Si", 0.8339, 0.0006, 0.5377], ["Si", 0.667, 0.1669, 0.5379], ["Si", 0.8337, 0.4999, 0.538], ["Si", 0.0009, 0.8336, 0.5375], ["Si", 0.0006, 0.334, 0.5378], ["C", 0.1667, 0.5, 0.5242], ["C", 0.3333, 0.8333, 0.5242], ["C", 0.1667, 1.0, 0.5242], ["C", 0.3333, 0.3333, 0.5242], ["C", 0.5, 0.6667, 0.5242], ["C", 0.5, 0.1667, 0.5242], ["C", 0.6667, 0.5, 0.5242], ["C", 0.8333, 0.8333, 0.5242], ["C", 0.6667, 1.0, 0.5242], ["C", 0.8333, 0.3333, 0.5242], ["C", 0.0, 0.6667, 0.5242], ["C", 0.0, 0.1667, 0.5242], ["Si", 0.1667, 0.5, 0.4833], ["Si", 0.3333, 0.8333, 0.4833], ["Si", 0.1667, 1.0, 0.4833], ["Si", 0.3333, 0.3333, 0.4833], ["Si", 0.5, 0.6667, 0.4833], ["Si", 0.5, 0.1667, 0.4833], ["Si", 0.6667, 0.5, 0.4833], ["Si", 0.8333, 0.8333, 0.4833], ["Si", 0.6667, 1.0, 0.4833], ["Si", 0.8333, 0.3333, 0.4833], ["Si", 0.0, 0.6667, 0.4833], ["Si", 0.0, 0.1667, 0.4833], ["C", 0.1667, 0.6667, 0.4696], ["C", 0.3333, 0.0, 0.4696], ["C", 0.1667, 0.1667, 0.4696], ["C", 0.3333, 0.5, 0.4696], ["C", 0.5, 0.8333, 0.4696], ["C", 0.5, 0.3333, 0.4696], ["C", 0.6667, 0.6667, 0.4696], ["C", 0.8333, 0.0, 0.4696], ["C", 0.6667, 0.1667, 0.4696], ["C", 0.8333, 0.5, 0.4696], ["C", 0.0, 0.8333, 0.4696], ["C", 0.0, 0.3333, 0.4696], ["Si", 0.1667, 0.6667, 0.4289], ["Si", 0.3333, 0.0, 0.4289], ["Si", 0.1667, 0.1667, 0.4289], ["Si", 0.3333, 0.5, 0.4289], ["Si", 0.5, 0.8333, 0.4289], ["Si", 0.5, 0.3333, 0.4289], ["Si", 0.6667, 0.6667, 0.4289], ["Si", 0.8333, 0.0, 0.4289], ["Si", 0.6667, 0.1667, 0.4289], ["Si", 0.8333, 0.5, 0.4289], ["Si", 0.0, 0.8333, 0.4289], ["Si", 0.0, 0.3333, 0.4289], ["C", 1.0, 0.5, 0.4154], ["C", 0.1667, 0.8333, 0.4154], ["C", 0.0, 0.0, 0.4154], ["C", 0.1667, 0.3333, 0.4154], ["C", 0.3333, 0.6667, 0.4154], ["C", 0.3333, 0.1667, 0.4154], ["C", 0.5, 0.5, 0.4154], ["C", 0.6667, 0.8333, 0.4154], ["C", 0.5, 1.0, 0.4154], ["C", 0.6667, 0.3333, 0.4154], ["C", 0.8333, 0.6667, 0.4154], ["C", 0.8333, 0.1667, 0.4154], ["Si", 1.0, 0.5, 0.3745], ["Si", 0.1667, 0.8333, 0.3745], ["Si", 0.0, 0.0, 0.3745], ["Si", 0.1667, 0.3333, 0.3745], ["Si", 0.3333, 0.6667, 0.3745], ["Si", 0.3333, 0.1667, 0.3745], ["Si", 0.5, 0.5, 0.3745], ["Si", 0.6667, 0.8333, 0.3745], ["Si", 0.5, 1.0, 0.3745], ["Si", 0.6667, 0.3333, 0.3745], ["Si", 0.8333, 0.6667, 0.3745], ["Si", 0.8333, 0.1667, 0.3745], ["C", 0.1667, 0.6667, 0.3608], ["C", 0.3333, 0.0, 0.3608], ["C", 0.1667, 0.1667, 0.3608], ["C", 0.3333, 0.5, 0.3608], ["C", 0.5, 0.8333, 0.3608], ["C", 0.5, 0.3333, 0.3608], ["C", 0.6667, 0.6667, 0.3608], ["C", 0.8333, 0.0, 0.3608], ["C", 0.6667, 0.1667, 0.3608], ["C", 0.8333, 0.5, 0.3608], ["C", 0.0, 0.8333, 0.3608], ["C", 0.0, 0.3333, 0.3608], ["H", 0.1667, 0.6667, 0.3377], ["H", 0.3333, 0.0, 0.3377], ["H", 0.1667, 0.1667, 0.3377], ["H", 0.3333, 0.5, 0.3377], ["H", 0.5, 0.8333, 0.3377], ["H", 0.5, 0.3333, 0.3377], ["H", 0.6667, 0.6667, 0.3377], ["H", 0.8333, 0.0, 0.3377], ["H", 0.6667, 0.1667, 0.3377], ["H", 0.8333, 0.5, 0.3377], ["H", 0.0, 0.8333, 0.3377], ["H", 0.0, 0.3333, 0.3377], ["Si", 0.0033, 0.506, 0.0011], ["Si", 0.1672, 0.8384, 0.9989], ["Si", 0.997, 0.002, 0.9982], ["Si", 0.1634, 0.3367, 0.9989], ["Si", 0.3368, 0.6744, 0.9983], ["Si", 0.3301, 0.169, 0.9983], ["Si", 0.4962, 0.5005, 0.9983], ["Si", 0.6657, 0.8421, 0.0002], ["Si", 0.4986, 0.0057, 0.9976], ["Si", 0.6631, 0.336, 0.001], ["Si", 0.8351, 0.6701, 0.9999], ["Si", 0.8315, 0.1731, 0.0002], ["C", 0.1686, 0.6717, 0.0135], ["C", 0.3318, 0.0041, 0.0132], ["C", 0.1642, 0.1701, 0.0127], ["C", 0.3309, 0.5032, 0.0126], ["C", 0.4989, 0.8384, 0.0138], ["C", 0.4964, 0.3352, 0.0136], ["C", 0.6655, 0.6699, 0.0128], ["C", 0.8336, 0.0067, 0.0138], ["C", 0.6656, 0.1703, 0.0139], ["C", 0.8341, 0.5025, 0.0141], ["C", 0.0004, 0.837, 0.0133], ["C", 0.9994, 0.3374, 0.0138], ["Si", 0.1677, 0.668, 0.054], ["Si", 0.3332, 0.0008, 0.0536], ["Si", 0.1664, 0.1671, 0.0535], ["Si", 0.3332, 0.5007, 0.0536], ["Si", 0.4995, 0.8342, 0.0539], ["Si", 0.4987, 0.3333, 0.054], ["Si", 0.6668, 0.667, 0.0537], ["Si", 0.8335, 0.0012, 0.0541], ["Si", 0.666, 0.1665, 0.0542], ["Si", 0.8335, 0.5009, 0.0545], ["Si", 0.9999, 0.8339, 0.0539], ["Si", 0.0001, 0.3337, 0.0544], ["C", 0.1667, 0.5, 0.0679], ["C", 0.3333, 0.8333, 0.0679], ["C", 0.1667, 1.0, 0.0679], ["C", 0.3333, 0.3333, 0.0679], ["C", 0.5, 0.6667, 0.0679], ["C", 0.5, 0.1667, 0.0679], ["C", 0.6667, 0.5, 0.0679], ["C", 0.8333, 0.8333, 0.0679], ["C", 0.6667, 1.0, 0.0679], ["C", 0.8333, 0.3333, 0.0679], ["C", 0.0, 0.6667, 0.0679], ["C", 0.0, 0.1667, 0.0679], ["Si", 0.1667, 0.5, 0.1088], ["Si", 0.3333, 0.8333, 0.1088], ["Si", 0.1667, 1.0, 0.1088], ["Si", 0.3333, 0.3333, 0.1088], ["Si", 0.5, 0.6667, 0.1088], ["Si", 0.5, 0.1667, 0.1088], ["Si", 0.6667, 0.5, 0.1088], ["Si", 0.8333, 0.8333, 0.1088], ["Si", 0.6667, 1.0, 0.1088], ["Si", 0.8333, 0.3333, 0.1088], ["Si", 0.0, 0.6667, 0.1088], ["Si", 0.0, 0.1667, 0.1088], ["C", 0.1667, 0.6667, 0.1224], ["C", 0.3333, 0.0, 0.1224], ["C", 0.1667, 0.1667, 0.1224], ["C", 0.3333, 0.5, 0.1224], ["C", 0.5, 0.8333, 0.1224], ["C", 0.5, 0.3333, 0.1224], ["C", 0.6667, 0.6667, 0.1224], ["C", 0.8333, 0.0, 0.1224], ["C", 0.6667, 0.1667, 0.1224], ["C", 0.8333, 0.5, 0.1224], ["C", 0.0, 0.8333, 0.1224], ["C", 0.0, 0.3333, 0.1224], ["Si", 0.1667, 0.6667, 0.1632], ["Si", 0.3333, 0.0, 0.1632], ["Si", 0.1667, 0.1667, 0.1632], ["Si", 0.3333, 0.5, 0.1632], ["Si", 0.5, 0.8333, 0.1632], ["Si", 0.5, 0.3333, 0.1632], ["Si", 0.6667, 0.6667, 0.1632], ["Si", 0.8333, 0.0, 0.1632], ["Si", 0.6667, 0.1667, 0.1632], ["Si", 0.8333, 0.5, 0.1632], ["Si", 0.0, 0.8333, 0.1632], ["Si", 0.0, 0.3333, 0.1632], ["C", 1.0, 0.5, 0.1767], ["C", 0.1667, 0.8333, 0.1767], ["C", 0.0, 0.0, 0.1767], ["C", 0.1667, 0.3333, 0.1767], ["C", 0.3333, 0.6667, 0.1767], ["C", 0.3333, 0.1667, 0.1767], ["C", 0.5, 0.5, 0.1767], ["C", 0.6667, 0.8333, 0.1767], ["C", 0.5, 1.0, 0.1767], ["C", 0.6667, 0.3333, 0.1767], ["C", 0.8333, 0.6667, 0.1767], ["C", 0.8333, 0.1667, 0.1767], ["Si", 1.0, 0.5, 0.2176], ["Si", 0.1667, 0.8333, 0.2176], ["Si", 0.0, 0.0, 0.2176], ["Si", 0.1667, 0.3333, 0.2176], ["Si", 0.3333, 0.6667, 0.2176], ["Si", 0.3333, 0.1667, 0.2176], ["Si", 0.5, 0.5, 0.2176], ["Si", 0.6667, 0.8333, 0.2176], ["Si", 0.5, 1.0, 0.2176], ["Si", 0.6667, 0.3333, 0.2176], ["Si", 0.8333, 0.6667, 0.2176], ["Si", 0.8333, 0.1667, 0.2176], ["C", 0.1667, 0.6667, 0.2312], ["C", 0.3333, 0.0, 0.2312], ["C", 0.1667, 0.1667, 0.2312], ["C", 0.3333, 0.5, 0.2312], ["C", 0.5, 0.8333, 0.2312], ["C", 0.5, 0.3333, 0.2312], ["C", 0.6667, 0.6667, 0.2312], ["C", 0.8333, 0.0, 0.2312], ["C", 0.6667, 0.1667, 0.2312], ["C", 0.8333, 0.5, 0.2312], ["C", 0.0, 0.8333, 0.2312], ["C", 0.0, 0.3333, 0.2312], ["H", 0.1667, 0.6667, 0.2543], ["H", 0.3333, 0.0, 0.2543], ["H", 0.1667, 0.1667, 0.2543], ["H", 0.3333, 0.5, 0.2543], ["H", 0.5, 0.8333, 0.2543], ["H", 0.5, 0.3333, 0.2543], ["H", 0.6667, 0.6667, 0.2543], ["H", 0.8333, 0.0, 0.2543], ["H", 0.6667, 0.1667, 0.2543], ["H", 0.8333, 0.5, 0.2543], ["H", 0.0, 0.8333, 0.2543], ["H", 0.0, 0.3333, 0.2543], ["Mg", 0.8442, 0.5081, 0.6481], ["N", 0.8183, 0.3865, 0.7479], ["N", 0.9387, 0.0824, 0.8435], ["O", 0.3171, 0.9334, 0.7454], ["Mg", 0.1785, 0.1741, 0.7028], ["O", 0.7621, 0.8318, 0.7331], ["O", 0.5157, 0.6793, 0.6859], ["O", 0.8378, 0.1874, 0.964], ["O", 0.5854, 0.4421, 0.8647], ["O", 0.2116, 0.36, 0.7347], ["Mg", 0.2324, 0.9089, 0.8713], ["Hf", 0.0, 0.8322, 0.6582], ["N", 0.8729, 0.5797, 0.7962], ["N", 0.6997, 0.1975, 0.8558], ["Mg", 0.328, 0.0105, 0.9412], ["N", 0.538, 0.2132, 0.779], ["Hf", 0.6722, 0.4428, 0.7719], ["O", 0.1557, 0.3309, 0.6281], ["Hf", 0.843, 0.5178, 0.711], ["N", 0.5, 0.0165, 0.9618], ["O", 0.6949, 0.0098, 0.6784], ["O", 0.5872, 0.5606, 0.7889], ["O", 0.134, 0.5312, 0.9154], ["Hf", 0.7503, 0.9448, 0.8176], ["O", 0.8957, 0.1597, 0.7472], ["Hf", 0.4037, 0.2578, 0.8775], ["O", 0.6335, 0.0121, 0.7299], ["O", 0.9879, 0.1567, 0.6837], ["O", 0.2059, 0.6722, 0.8001], ["O", 0.6706, 0.3458, 0.9663], ["Hf", 0.8227, 0.0235, 0.7145], ["O", 0.8479, 0.8599, 0.6788], ["Hf", 0.5518, 0.6206, 0.8731], ["O", 0.7012, 0.5086, 0.6792], ["Mg", 0.7838, 0.9298, 0.8829], ["Hf", 0.3365, 0.7722, 0.7645], ["O", 0.3224, 0.8378, 0.6832], ["O", 0.2287, 0.2135, 0.7941], ["N", 0.2985, 0.338, 0.8974], ["Hf", 0.0898, 0.2187, 0.8759], ["O", 0.6794, 0.5334, 0.7336], ["N", 0.5036, 0.4979, 0.6292], ["N", 0.1304, 0.9183, 0.794], ["Hf", 0.9968, 0.3373, 0.9337], ["O", 0.7461, 0.1323, 0.8003], ["O", 0.333, 0.6764, 0.6272], ["Mg", 0.5691, 0.126, 0.819], ["N", 0.1071, 0.0593, 0.7438], ["O", 0.3508, 0.3447, 0.687], ["N", 0.5098, 0.0165, 0.6306], ["Hf", 0.0063, 0.5133, 0.7743], ["O", 0.1393, 0.6342, 0.7434], ["Hf", 0.8229, 0.9881, 0.6475], ["O", 0.3413, 0.6904, 0.9633], ["O", 0.9602, 0.7212, 0.7289], ["Mg", 0.6466, 0.1917, 0.9404], ["O", 0.8243, 0.3665, 0.9181], ["Mg", 0.7543, 0.6725, 0.8163], ["Mg", 0.7137, 0.3553, 0.8822], ["Hf", 0.7032, 0.167, 0.76], ["O", 0.3219, 0.1711, 0.9631], ["O", 0.6502, 0.9779, 0.9079], ["O", 0.0123, 0.5006, 0.6291], ["O", 0.2943, 0.8605, 0.9083], ["Mg", 0.1915, 0.6987, 0.9409], ["Mg", 0.6827, 0.674, 0.7005], ["Hf", 0.2873, 0.0811, 0.7702], ["O", 0.1062, 0.7135, 0.8569], ["O", 0.3495, 0.1743, 0.6302], ["N", 0.3825, 0.6593, 0.8648], ["N", 0.4322, 0.6908, 0.7399], ["Hf", 0.3481, 0.0041, 0.657], ["O", 0.8484, 0.3565, 0.6782], ["Hf", 0.9671, 0.8574, 0.7606], ["Mg", 0.8347, 0.5007, 0.9486], ["Mg", 0.1678, 0.8022, 0.7137], ["O", 0.0068, 0.5102, 0.9652], ["O", 0.9958, 0.9848, 0.6278], ["O", 0.1714, 0.8423, 0.6295], ["Mg", 0.3336, 0.5157, 0.7072], ["O", 0.6621, 0.8277, 0.6262], ["Hf", 0.6001, 0.7309, 0.7662], ["O", 0.5087, 0.1773, 0.6775], ["Hf", 0.6739, 0.6782, 0.9484], ["O", 0.0282, 0.3562, 0.7921], ["Hf", 0.6756, 0.1738, 0.656], ["N", 0.6815, 0.7231, 0.9069], ["O", 0.1792, 0.5077, 0.6802], ["Hf", 0.1018, 0.2458, 0.7654], ["N", 0.496, 0.5031, 0.9618], ["Mg", 0.0762, 0.7358, 0.8165], ["O", 0.1673, 0.9844, 0.6813], ["O", 0.1524, 0.3388, 0.9631], ["Hf", 0.4932, 0.3616, 0.6592], ["Hf", 0.5471, 0.0402, 0.8805], ["O", 0.004, 0.6622, 0.6772], ["O", 0.0639, 0.3822, 0.8597], ["Hf", 0.0338, 0.3425, 0.6593], ["Mg", 0.3217, 0.3364, 0.9421], ["O", 0.2123, 0.091, 0.8605], ["Mg", 0.8404, 0.0185, 0.9433], ["N", 0.8215, 0.8586, 0.7893], ["N", 0.6684, 0.849, 0.9638], ["N", 0.6926, 0.7776, 0.8463], ["Mg", 0.191, 0.666, 0.6559], ["N", 0.5295, 0.8386, 0.7934], ["O", 0.9828, 0.9928, 0.964], ["N", 0.5006, 0.1779, 0.9035], ["O", 0.167, 0.8381, 0.9639], ["N", 0.8426, 0.175, 0.6301], ["Mg", 0.1025, 0.0566, 0.8225], ["Mg", 0.393, 0.7712, 0.8282], ["Mg", 0.4918, 0.837, 0.703], ["Mg", 0.4867, 0.6599, 0.6456], ["O", 0.6758, 0.3375, 0.6287], ["O", 0.4106, 0.9607, 0.8449], ["Mg", 0.9006, 0.2613, 0.8313], ["Hf", 0.1778, 0.5857, 0.8742], ["O", 0.8591, 0.679, 0.6276], ["Mg", 0.5089, 0.8567, 0.9409], ["N", 0.9633, 0.1583, 0.9103]]}, "structure_after_r2scan": {"lattice_angstrom": [[9.228, 5.328, 0.0], [-9.228, 5.328, 0.0], [0.0, 0.0, 46.286]], "sites_fractional": [["Si", 0.0035, 0.4969, 0.5928], ["Si", 0.1687, 0.8323, 0.5922], ["Si", 0.0028, 0.9962, 0.5914], ["Si", 0.1676, 0.3321, 0.5931], ["Si", 0.3331, 0.665, 0.5922], ["Si", 0.3373, 0.1661, 0.5937], ["Si", 0.5008, 0.4961, 0.593], ["Si", 0.664, 0.8277, 0.5901], ["Si", 0.5021, 0.9986, 0.5936], ["Si", 0.6671, 0.3304, 0.5921], ["Si", 0.8361, 0.6657, 0.592], ["Si", 0.8363, 0.1678, 0.5924], ["C", 0.1665, 0.6655, 0.579], ["C", 0.3345, 0.9986, 0.5794], ["C", 0.1693, 0.1652, 0.5799], ["C", 0.3338, 0.4982, 0.5788], ["C", 0.4998, 0.8319, 0.5783], ["C", 0.5013, 0.3302, 0.5787], ["C", 0.6688, 0.6638, 0.5783], ["C", 0.8349, 0.9982, 0.5791], ["C", 0.6684, 0.1653, 0.5788], ["C", 0.8353, 0.4978, 0.5794], ["C", 0.0026, 0.8315, 0.5783], ["C", 0.002, 0.3323, 0.5784], ["Si", 0.1664, 0.6663, 0.5379], ["Si", 0.3336, 0.9999, 0.5382], ["Si", 0.1676, 0.1667, 0.5383], ["Si", 0.3332, 0.4995, 0.5382], ["Si", 0.4995, 0.8331, 0.5377], ["Si", 0.4999, 0.3324, 0.538], ["Si", 0.6668, 0.6656, 0.5377], ["Si", 0.8336, 1.0, 0.5378], ["Si", 0.6668, 0.1664, 0.538], ["Si", 0.8336, 0.4993, 0.5381], ["Si", 0.0006, 0.833, 0.5375], ["Si", 0.0003, 0.3334, 0.5378], ["C", 0.1667, 0.5, 0.5242], ["C", 0.3333, 0.8333, 0.5242], ["C", 0.1667, 1.0, 0.5242], ["C", 0.3333, 0.3333, 0.5242], ["C", 0.5, 0.6667, 0.5242], ["C", 0.5, 0.1667, 0.5242], ["C", 0.6667, 0.5, 0.5242], ["C", 0.8333, 0.8333, 0.5242], ["C", 0.6667, 1.0, 0.5242], ["C", 0.8333, 0.3333, 0.5242], ["C", 0.0, 0.6667, 0.5242], ["C", 0.0, 0.1667, 0.5242], ["Si", 0.1667, 0.5, 0.4833], ["Si", 0.3333, 0.8333, 0.4833], ["Si", 0.1667, 1.0, 0.4833], ["Si", 0.3333, 0.3333, 0.4833], ["Si", 0.5, 0.6667, 0.4833], ["Si", 0.5, 0.1667, 0.4833], ["Si", 0.6667, 0.5, 0.4833], ["Si", 0.8333, 0.8333, 0.4833], ["Si", 0.6667, 1.0, 0.4833], ["Si", 0.8333, 0.3333, 0.4833], ["Si", 0.0, 0.6667, 0.4833], ["Si", 0.0, 0.1667, 0.4833], ["C", 0.1667, 0.6667, 0.4696], ["C", 0.3333, 0.0, 0.4696], ["C", 0.1667, 0.1667, 0.4696], ["C", 0.3333, 0.5, 0.4696], ["C", 0.5, 0.8333, 0.4696], ["C", 0.5, 0.3333, 0.4696], ["C", 0.6667, 0.6667, 0.4696], ["C", 0.8333, 0.0, 0.4696], ["C", 0.6667, 0.1667, 0.4696], ["C", 0.8333, 0.5, 0.4696], ["C", 0.0, 0.8333, 0.4696], ["C", 0.0, 0.3333, 0.4696], ["Si", 0.1667, 0.6667, 0.4289], ["Si", 0.3333, 0.0, 0.4289], ["Si", 0.1667, 0.1667, 0.4289], ["Si", 0.3333, 0.5, 0.4289], ["Si", 0.5, 0.8333, 0.4289], ["Si", 0.5, 0.3333, 0.4289], ["Si", 0.6667, 0.6667, 0.4289], ["Si", 0.8333, 0.0, 0.4289], ["Si", 0.6667, 0.1667, 0.4289], ["Si", 0.8333, 0.5, 0.4289], ["Si", 0.0, 0.8333, 0.4289], ["Si", 0.0, 0.3333, 0.4289], ["C", 1.0, 0.5, 0.4154], ["C", 0.1667, 0.8333, 0.4154], ["C", 0.0, 0.0, 0.4154], ["C", 0.1667, 0.3333, 0.4154], ["C", 0.3333, 0.6667, 0.4154], ["C", 0.3333, 0.1667, 0.4154], ["C", 0.5, 0.5, 0.4154], ["C", 0.6667, 0.8333, 0.4154], ["C", 0.5, 1.0, 0.4154], ["C", 0.6667, 0.3333, 0.4154], ["C", 0.8333, 0.6667, 0.4154], ["C", 0.8333, 0.1667, 0.4154], ["Si", 1.0, 0.5, 0.3745], ["Si", 0.1667, 0.8333, 0.3745], ["Si", 0.0, 0.0, 0.3745], ["Si", 0.1667, 0.3333, 0.3745], ["Si", 0.3333, 0.6667, 0.3745], ["Si", 0.3333, 0.1667, 0.3745], ["Si", 0.5, 0.5, 0.3745], ["Si", 0.6667, 0.8333, 0.3745], ["Si", 0.5, 1.0, 0.3745], ["Si", 0.6667, 0.3333, 0.3745], ["Si", 0.8333, 0.6667, 0.3745], ["Si", 0.8333, 0.1667, 0.3745], ["C", 0.1667, 0.6667, 0.3608], ["C", 0.3333, 0.0, 0.3608], ["C", 0.1667, 0.1667, 0.3608], ["C", 0.3333, 0.5, 0.3608], ["C", 0.5, 0.8333, 0.3608], ["C", 0.5, 0.3333, 0.3608], ["C", 0.6667, 0.6667, 0.3608], ["C", 0.8333, 0.0, 0.3608], ["C", 0.6667, 0.1667, 0.3608], ["C", 0.8333, 0.5, 0.3608], ["C", 0.0, 0.8333, 0.3608], ["C", 0.0, 0.3333, 0.3608], ["H", 0.1667, 0.6667, 0.3377], ["H", 0.3333, 0.0, 0.3377], ["H", 0.1667, 0.1667, 0.3377], ["H", 0.3333, 0.5, 0.3377], ["H", 0.5, 0.8333, 0.3377], ["H", 0.5, 0.3333, 0.3377], ["H", 0.6667, 0.6667, 0.3377], ["H", 0.8333, 0.0, 0.3377], ["H", 0.6667, 0.1667, 0.3377], ["H", 0.8333, 0.5, 0.3377], ["H", 0.0, 0.8333, 0.3377], ["H", 0.0, 0.3333, 0.3377], ["Si", 0.0036, 0.5039, 0.0004], ["Si", 0.1671, 0.8342, 0.9988], ["Si", 0.9917, 0.9954, 0.998], ["Si", 0.1633, 0.3336, 0.9987], ["Si", 0.3349, 0.6703, 0.9984], ["Si", 0.3279, 0.1649, 0.9979], ["Si", 0.4941, 0.4957, 0.9982], ["Si", 0.6618, 0.8399, 1.0], ["Si", 0.4979, 0.0035, 0.9974], ["Si", 0.6615, 0.3335, 0.0003], ["Si", 0.834, 0.6691, 0.008], ["Si", 0.8309, 0.1707, 0.9998], ["C", 0.1673, 0.6686, 0.0133], ["C", 0.3306, 0.0012, 0.0128], ["C", 0.1611, 0.1651, 0.0119], ["C", 0.3306, 0.5003, 0.0124], ["C", 0.4968, 0.8356, 0.0137], ["C", 0.4953, 0.3318, 0.0131], ["C", 0.6637, 0.6679, 0.0128], ["C", 0.8311, 0.0035, 0.0133], ["C", 0.6655, 0.1693, 0.0134], ["C", 0.8329, 0.5, 0.0137], ["C", 0.0014, 0.8356, 0.0138], ["C", 0.999, 0.3355, 0.0131], ["Si", 0.168, 0.6673, 0.054], ["Si", 0.3333, 0.0002, 0.0535], ["Si", 0.1655, 0.1663, 0.0533], ["Si", 0.3325, 0.4995, 0.0535], ["Si", 0.4992, 0.8345, 0.0539], ["Si", 0.4978, 0.3317, 0.0538], ["Si", 0.6657, 0.6667, 0.0551], ["Si", 0.8329, 0.0015, 0.054], ["Si", 0.6655, 0.1661, 0.0539], ["Si", 0.8336, 0.4996, 0.0554], ["Si", 0.0016, 0.8347, 0.0551], ["Si", 0.0004, 0.3336, 0.0541], ["C", 0.1667, 0.5, 0.0679], ["C", 0.3333, 0.8333, 0.0679], ["C", 0.1667, 1.0, 0.0679], ["C", 0.3333, 0.3333, 0.0679], ["C", 0.5, 0.6667, 0.0679], ["C", 0.5, 0.1667, 0.0679], ["C", 0.6667, 0.5, 0.0679], ["C", 0.8333, 0.8333, 0.0679], ["C", 0.6667, 1.0, 0.0679], ["C", 0.8333, 0.3333, 0.0679], ["C", 0.0, 0.6667, 0.0679], ["C", 0.0, 0.1667, 0.0679], ["Si", 0.1667, 0.5, 0.1088], ["Si", 0.3333, 0.8333, 0.1088], ["Si", 0.1667, 1.0, 0.1088], ["Si", 0.3333, 0.3333, 0.1088], ["Si", 0.5, 0.6667, 0.1088], ["Si", 0.5, 0.1667, 0.1088], ["Si", 0.6667, 0.5, 0.1088], ["Si", 0.8333, 0.8333, 0.1088], ["Si", 0.6667, 1.0, 0.1088], ["Si", 0.8333, 0.3333, 0.1088], ["Si", 0.0, 0.6667, 0.1088], ["Si", 0.0, 0.1667, 0.1088], ["C", 0.1667, 0.6667, 0.1224], ["C", 0.3333, 0.0, 0.1224], ["C", 0.1667, 0.1667, 0.1224], ["C", 0.3333, 0.5, 0.1224], ["C", 0.5, 0.8333, 0.1224], ["C", 0.5, 0.3333, 0.1224], ["C", 0.6667, 0.6667, 0.1224], ["C", 0.8333, 0.0, 0.1224], ["C", 0.6667, 0.1667, 0.1224], ["C", 0.8333, 0.5, 0.1224], ["C", 0.0, 0.8333, 0.1224], ["C", 0.0, 0.3333, 0.1224], ["Si", 0.1667, 0.6667, 0.1632], ["Si", 0.3333, 0.0, 0.1632], ["Si", 0.1667, 0.1667, 0.1632], ["Si", 0.3333, 0.5, 0.1632], ["Si", 0.5, 0.8333, 0.1632], ["Si", 0.5, 0.3333, 0.1632], ["Si", 0.6667, 0.6667, 0.1632], ["Si", 0.8333, 0.0, 0.1632], ["Si", 0.6667, 0.1667, 0.1632], ["Si", 0.8333, 0.5, 0.1632], ["Si", 0.0, 0.8333, 0.1632], ["Si", 0.0, 0.3333, 0.1632], ["C", 1.0, 0.5, 0.1767], ["C", 0.1667, 0.8333, 0.1767], ["C", 0.0, 0.0, 0.1767], ["C", 0.1667, 0.3333, 0.1767], ["C", 0.3333, 0.6667, 0.1767], ["C", 0.3333, 0.1667, 0.1767], ["C", 0.5, 0.5, 0.1767], ["C", 0.6667, 0.8333, 0.1767], ["C", 0.5, 1.0, 0.1767], ["C", 0.6667, 0.3333, 0.1767], ["C", 0.8333, 0.6667, 0.1767], ["C", 0.8333, 0.1667, 0.1767], ["Si", 1.0, 0.5, 0.2176], ["Si", 0.1667, 0.8333, 0.2176], ["Si", 0.0, 0.0, 0.2176], ["Si", 0.1667, 0.3333, 0.2176], ["Si", 0.3333, 0.6667, 0.2176], ["Si", 0.3333, 0.1667, 0.2176], ["Si", 0.5, 0.5, 0.2176], ["Si", 0.6667, 0.8333, 0.2176], ["Si", 0.5, 1.0, 0.2176], ["Si", 0.6667, 0.3333, 0.2176], ["Si", 0.8333, 0.6667, 0.2176], ["Si", 0.8333, 0.1667, 0.2176], ["C", 0.1667, 0.6667, 0.2312], ["C", 0.3333, 0.0, 0.2312], ["C", 0.1667, 0.1667, 0.2312], ["C", 0.3333, 0.5, 0.2312], ["C", 0.5, 0.8333, 0.2312], ["C", 0.5, 0.3333, 0.2312], ["C", 0.6667, 0.6667, 0.2312], ["C", 0.8333, 0.0, 0.2312], ["C", 0.6667, 0.1667, 0.2312], ["C", 0.8333, 0.5, 0.2312], ["C", 0.0, 0.8333, 0.2312], ["C", 0.0, 0.3333, 0.2312], ["H", 0.1667, 0.6667, 0.2543], ["H", 0.3333, 0.0, 0.2543], ["H", 0.1667, 0.1667, 0.2543], ["H", 0.3333, 0.5, 0.2543], ["H", 0.5, 0.8333, 0.2543], ["H", 0.5, 0.3333, 0.2543], ["H", 0.6667, 0.6667, 0.2543], ["H", 0.8333, 0.0, 0.2543], ["H", 0.6667, 0.1667, 0.2543], ["H", 0.8333, 0.5, 0.2543], ["H", 0.0, 0.8333, 0.2543], ["H", 0.0, 0.3333, 0.2543], ["Mg", 0.8407, 0.4997, 0.6486], ["N", 0.8049, 0.3492, 0.7478], ["N", 0.9265, 0.0392, 0.8452], ["O", 0.3029, 0.8903, 0.7462], ["Mg", 0.1733, 0.1571, 0.7024], ["O", 0.7542, 0.8002, 0.7337], ["O", 0.5105, 0.6653, 0.6862], ["O", 0.8376, 0.1802, 0.9635], ["O", 0.5836, 0.4205, 0.8618], ["O", 0.2018, 0.3236, 0.7337], ["Mg", 0.2288, 0.879, 0.8716], ["Hf", 0.9965, 0.8219, 0.6584], ["N", 0.8532, 0.5312, 0.7979], ["N", 0.6937, 0.1698, 0.855], ["Mg", 0.3269, 0.0026, 0.9411], ["N", 0.5276, 0.1707, 0.7791], ["Hf", 0.6575, 0.4009, 0.7726], ["O", 0.1521, 0.3257, 0.6281], ["Hf", 0.826, 0.4852, 0.7118], ["N", 0.5005, 0.0123, 0.9615], ["O", 0.6913, 0.0009, 0.6779], ["O", 0.5661, 0.5125, 0.7894], ["O", 0.1298, 0.5171, 0.9149], ["Hf", 0.7343, 0.8982, 0.8176], ["O", 0.8872, 0.1218, 0.7471], ["Hf", 0.4031, 0.2349, 0.8756], ["O", 0.6234, 0.9777, 0.73], ["O", 0.9803, 0.1414, 0.6831], ["O", 0.1908, 0.6321, 0.8018], ["O", 0.6772, 0.35, 0.9654], ["Hf", 0.8116, 0.9913, 0.7136], ["O", 0.8414, 0.8472, 0.6791], ["Hf", 0.5315, 0.583, 0.8754], ["O", 0.6936, 0.4931, 0.6793], ["Mg", 0.7724, 0.8905, 0.8818], ["Hf", 0.3233, 0.7308, 0.7659], ["O", 0.3135, 0.8221, 0.6832], ["O", 0.2175, 0.1753, 0.7943], ["N", 0.308, 0.326, 0.8953], ["Hf", 0.0841, 0.186, 0.8757], ["O", 0.6643, 0.4992, 0.7346], ["N", 0.5017, 0.4916, 0.629], ["N", 0.1146, 0.8784, 0.794], ["Hf", 0.999, 0.3224, 0.9337], ["O", 0.7348, 0.0874, 0.8007], ["O", 0.3311, 0.6695, 0.6272], ["Mg", 0.5621, 0.0911, 0.819], ["N", 0.0986, 0.0231, 0.744], ["O", 0.3434, 0.3306, 0.6857], ["N", 0.505, 0.0092, 0.6304], ["Hf", 0.9906, 0.4723, 0.7751], ["O", 0.1275, 0.5917, 0.7445], ["Hf", 0.8214, 0.9812, 0.6474], ["O", 0.3381, 0.6832, 0.9634], ["O", 0.9507, 0.6842, 0.7306], ["Mg", 0.6414, 0.1878, 0.9399], ["O", 0.8231, 0.3477, 0.916], ["Mg", 0.7224, 0.6133, 0.8192], ["Mg", 0.7128, 0.3327, 0.8798], ["Hf", 0.6941, 0.129, 0.7605], ["O", 0.3216, 0.1657, 0.9626], ["O", 0.65, 0.9538, 0.9072], ["O", 0.0088, 0.494, 0.629], ["O", 0.3026, 0.8531, 0.9094], ["Mg", 0.1898, 0.6889, 0.9403], ["Mg", 0.6737, 0.6517, 0.7002], ["Hf", 0.2727, 0.0396, 0.7704], ["O", 0.096, 0.683, 0.8581], ["O", 0.348, 0.1665, 0.6297], ["N", 0.3693, 0.6285, 0.866], ["N", 0.4206, 0.6557, 0.7402], ["Hf", 0.3422, 0.9919, 0.6575], ["O", 0.8437, 0.3461, 0.6782], ["Hf", 0.9516, 0.8213, 0.7608], ["Mg", 0.8381, 0.483, 0.9441], ["Mg", 0.1544, 0.7543, 0.7146], ["O", 0.0039, 0.509, 0.9644], ["O", 0.9915, 0.976, 0.6275], ["O", 0.1678, 0.8349, 0.6292], ["Mg", 0.323, 0.4915, 0.7071], ["O", 0.6596, 0.8219, 0.6261], ["Hf", 0.587, 0.6857, 0.7661], ["O", 0.5039, 0.1653, 0.6774], ["Hf", 0.682, 0.6751, 0.9496], ["O", 0.0133, 0.3138, 0.7918], ["Hf", 0.6702, 0.1627, 0.6558], ["N", 0.6779, 0.6941, 0.9079], ["O", 0.1729, 0.497, 0.6805], ["Hf", 0.0943, 0.2098, 0.765], ["N", 0.5021, 0.5003, 0.9615], ["Mg", 0.0564, 0.6944, 0.8172], ["O", 0.1635, 0.9821, 0.6792], ["O", 0.1558, 0.334, 0.9628], ["Hf", 0.4874, 0.3504, 0.6581], ["Hf", 0.5444, 0.0179, 0.8808], ["O", 0.0004, 0.6529, 0.6775], ["O", 0.0583, 0.3456, 0.8582], ["Hf", 0.0289, 0.3302, 0.6597], ["Mg", 0.3267, 0.3319, 0.941], ["O", 0.2077, 0.0616, 0.8613], ["Mg", 0.8315, 0.0075, 0.9421], ["N", 0.8001, 0.8049, 0.7903], ["N", 0.6621, 0.8386, 0.9632], ["N", 0.6691, 0.7351, 0.8475], ["Mg", 0.1843, 0.6534, 0.655], ["N", 0.5165, 0.7939, 0.7938], ["O", 0.963, 0.9621, 0.964], ["N", 0.5036, 0.165, 0.9026], ["O", 0.1623, 0.8298, 0.9636], ["N", 0.8398, 0.1676, 0.63], ["Mg", 0.093, 0.0197, 0.8232], ["Mg", 0.3831, 0.7364, 0.829], ["Mg", 0.4768, 0.8136, 0.7042], ["Mg", 0.4854, 0.6544, 0.6457], ["O", 0.6729, 0.3306, 0.6286], ["O", 0.4069, 0.9292, 0.8458], ["Mg", 0.8884, 0.2181, 0.8313], ["Hf", 0.1631, 0.548, 0.8731], ["O", 0.8564, 0.6711, 0.6275], ["Mg", 0.5016, 0.8472, 0.9408], ["N", 0.9709, 0.1484, 0.9112]]}, "definitions": "The barrier for holes is the channel's valence edge less the insulator's, and that for electrons is the insulator's conduction edge less the channel's. By our own rule, the glass's valence edge passes over one filled level for every 20 anions, which in oxides usually puts it 0.2 to 0.7 eV under the highest, and with nitrogen can put it further. Its conduction edge passes over up to as many empty levels that are spread over fewer than ten atoms.", "run_times": ["r²SCAN and HSE06 on the channel's crystal (8 atoms): 8 s on 16 vCPUs (Intel Xeon).", "melt, quench and vibrations of the glass with PET-MAD, 6 runs (115 atoms): 2,309 to 3,335 s each on 4 vCPUs (AMD EPYC).", "r²SCAN relaxation of the glass in the DFT code, 6 runs (115 atoms): 183 to 632 s each on 16 vCPUs (AMD EPYC, Intel Xeon).", "levels of the glass in the DFT code, once with HSE06 and twice with dielectric-dependent PBE0, 6 runs (115 atoms): 439 to 1,338 s each on 16 vCPUs (AMD EPYC, Intel Xeon).", "melt and quench of the insulator on the channel with PET-MAD, 10 runs (289 atoms): 1,549 to 2,110 s each on 16 vCPUs (AMD EPYC).", "r²SCAN relaxation of the stack in the DFT code, 10 runs (385 atoms): 324 to 652 s each on 16 vCPUs (Intel Xeon)."]}